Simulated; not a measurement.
{"formula": "CuNbO3F", "space_group": "P-1", "property": "core-level binding energy in X-ray photoemission", "of": {"line": "Nb 3d5/2"}, "method": {"name": "HSE06 without the valence electrons' spin–orbit coupling, with a core electron taken out of one atom in a supercell of 72 atoms, and the valence electrons relaxed (ΔSCF)", "program": "dft", "known_error": "In our tests without moments, this calculation in HSE06 put 15 measured lines of elements past Ti too low by 0.4 to 2.8 eV, so only differences between one element's crystals should be set against measurements."}, "notes": ["The spins were started in the crystal's antiferromagnetic order.", "Counted from the valence band's top, an energy tells as much of that top as of the atom's charge, and a spectrum that is counted from the Fermi level would lie higher.", "The energies are the calculation's own, with no measured line to set their scale. In the supercell, the DFT code's search for a lower state of the electrons was off. Satellites, vibrations and surfaces are left out.", "The remaining notes are on the crystal's structure and ground state.", "r²SCAN can choose the wrong magnetic order, or give one to a crystal that really has none."], "caution": "The crystal's structure or ground state is in some doubt; see the notes after the results.", "structure": {"cell": {"a": 3.779, "b": 6.62, "c": 6.593, "alpha": 66.76, "beta": 86.75, "gamma": 81.34}, "sites": [["Cu", "2i", 0.2136, 0.3552, 0.1914], ["Nb", "2i", 0.2352, 0.1641, 0.7798], ["O", "2i", 0.1759, 0.3955, 0.8878], ["O", "2i", 0.2217, 0.3079, 0.4892], ["O", "2i", 0.2516, 0.9179, 0.1458], ["F", "2i", 0.3331, 0.85, 0.7588]], "relaxed_in": "r²SCAN", "starting_structure": "a measured one from the Crystallography Open Database"}, "values": {"binding_energy_from_the_valence_band_top_eV": 203.1, "counted_from": "the valence band's top"}, "ground_state": {"method": "r²SCAN", "program": "dft", "energy_above_hull_meV_per_atom": 27, "magnetic_order": "antiferromagnetic"}, "notes_on_the_results": {"notes": ["The same calculation in plain r²SCAN gives 205.19 eV. Part of that difference is the core's own, and alike in all of the element's crystals.", "The hole leaves the supercell charged. The DFT code adds 0.45 eV for its periodic images, with the electrons' permittivity of 4.0 to 5.2 that it gives in PBEsol+U.", "The remaining notes are on the crystal's structure and ground state.", "Without a U, the gap in r²SCAN of a compound with moments on an open d shell can be several times too narrow."]}, "run_times": {"this_property": ["HSE06 single point (24 atoms, 36 k-points, spin-polarised): 74 s on 16 vCPUs (AMD EPYC).", "PBEsol+U DFPT permittivity and Born charges with their ground state (24 atoms, 64 k-points, further k-points of its own for the field's response, spin-polarised): 87 s on 16 vCPUs (AMD EPYC).", "pydefect, image-charge correction: 3 s on 4 vCPUs (AMD EPYC).", "HSE06 ΔSCF core-level binding energy from a ground state and a core-hole run (72 atoms, 12 k-points, spin-polarised): 71 min on 32 vCPUs (Intel Xeon).", "r²SCAN single point (24 atoms, 36 k-points, spin-polarised): 11 s on 16 vCPUs (AMD EPYC).", "r²SCAN ΔSCF core-level binding energy from a ground state and a core-hole run (72 atoms, 12 k-points, spin-polarised): 6.8 min on 16 vCPUs (Intel Xeon).", "Together these used 41 vCPU-hours."]}}